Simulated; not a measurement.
{"formula": "NdFeO3", "space_group": "Pnma", "property": "relaxed structure and ground state", "method": {"name": "PBE", "program": "our DFT code", "in_general": "The crystal is relaxed with density functional theory in our DFT code, a plane-wave PAW code, using PBE, a GGA functional, with spin. DFT starts from a learned potential's guess (PET-MAD or PET-OMat) where that lies near the starting structure, and from the starting structure too where the guess goes far. A few collinear magnetic orders are tried wherever a moment survives, and the relaxation keeps the starting symmetry unless such an order lowers it. All this is at 0 K, for perfectly ordered crystals, without zero-point energy, spin–orbit coupling, a Hubbard U or long-range dispersion forces.", "caveats": ["Holding 4f in the core can leave false steps in formation energy against La and Lu, which keep it in the valence. We haven't measured them in PBE. A frozen 4f shell overstates the lanthanides' contraction. In our r²SCAN tests against measured cells, insulators' volumes were typically 2% too large with Pr or Nd and 1 to 2% too small with Dy to Tm, against 0.5% too large with Y, La or Lu.", "Our PAW files hold the 4f electrons of Nd in the core, as those of a trivalent ion, so its 4f moments and levels are left out unless a method treats that shell by name."]}, "notes": ["Nd is calculated as trivalent, with its 4f electrons held in the core, so their moment and levels are left out. Its PAW file is pslibrary's, regenerated by Quantum ESPRESSO 7.5's atomic code with an added f projector that was set by agreement with VASP.", "Holding 4f in the core can leave false steps in formation energy against La and Lu, which keep it in the valence. We haven't measured them in PBE. A frozen 4f shell overstates the lanthanides' contraction. In our r²SCAN tests against measured cells, insulators' volumes were typically 2% too large with Pr or Nd and 1 to 2% too small with Dy to Tm, against 0.5% too large with Y, La or Lu."], "structure": {"cell": {"a": 5.699, "b": 7.795, "c": 5.459}, "sites": [["Nd", "4c", 0.0595, 0.25, 0.4853], ["Fe", "4a", 0, 0, 0], ["O", "4c", 0.4739, 0.25, 0.5906], ["O", "8d", 0.2027, 0.5479, 0.7041]], "relaxed_in": "PBE", "starting_structure": "a measured one from the Crystallography Open Database", "before_relaxation": {"space_group": "Pnma", "cell": {"a": 5.589, "b": 7.762, "c": 5.449}, "sites": [["Nd", "4c", 0.0491, 0.25, 0.4891], ["Fe", "4a", 0, 0, 0], ["O", "4c", 0.476, 0.25, 0.5866], ["O", "8d", 0.2051, 0.5459, 0.7045]]}}, "values": {"volume_Å3_per_atom": 12.13, "density_g_per_cm3": 6.79, "formation_energy_eV_per_atom": -2.34, "band_gap_eV": 0.64, "least_direct_gap_eV": 0.64, "magnetic_order_without_4f_moments": "antiferromagnetic", "net_spin_moment_without_4f_moments_μB_per_formula_unit": 0.0, "largest_atomic_spin_moment_without_4f_moments_μB": 3.56}, "measured": ["Measured at 293 K: a = 5.589 Å, b = 7.762 Å and c = 5.449 Å (Streltsov and Ishizawa, Acta Crystallographica B, 1999; COD 2003124). The relaxed volume is 2.6% larger. In the measured cell, the relaxed fractional coordinates put every atom within 0.07 Å of its measured place."], "notes_on_the_results": {"notes": ["Relaxed NdFeO₃: space group Pnma, 20 atoms in the primitive cell, 12.13 Å³ per atom, 6.79 g/cm³", "Neighbours: Nd has 8 O at 2.37 to 2.74 Å [1 more O at 3.18 Å]. Fe has 6 O (4 at 2.02 and 2 at 2.06 Å) [FeO₆ octahedron]. O1 has 2 Fe at 2.02 Å (150° apart) and 2 Nd at 2.37 and 2.43 Å. O2 has 2 Fe at 2.02 and 2.06 Å (150° apart) and 3 Nd (1 at 2.41, 1 at 2.58 and 1 at 2.74 Å). The shortest Nd–Fe distance is 3.18 Å, Nd–Nd 3.84 Å and Fe–Fe 3.90 Å.", "Formation energy: −2.340 eV per atom, from double hcp Nd (space group P6_3/mmc), ferromagnetic bcc Fe (space group Im-3m) and O₂ molecules.", "Magnetism: antiferromagnetic, with no net moment. Spins are opposed in all of the Fe–Fe pairs at 3.90 Å and in all at 3.95 Å. The spins form alternating (110) layers, 2.3 Å apart. The pairs that O bridges at over 140° are Fe–O–Fe at 3.90 Å (150°) and 3.95 Å (150°), all opposed. The moments within atomic spheres, whose radii are about 0.4 of each atom's shortest bond and so grow with it, are Fe ±3.56 μB. Nd's 4f moment is left out, since its 4f electrons are held in the core.", "This is the lowest state found from 30 collinear starts. On one structure close to the final one, rougher runs with fewer k-points give the states these energies in meV per Fe, by the share of Fe–Fe pairs that are opposed: this order (all at 3.90 Å and all at 3.95 Å), −210; none at 3.90 Å and all at 3.95 Å, −111; half at 3.90 Å and half at 3.95 Å, −56; none at 3.90 Å and half at 3.95 Å, −49; parallel, 0. With each relaxed and with the full k-points, this state lies 163 meV per Fe below parallel spins. The list leaves out further states, from −36 up. In the list, the states at −111, −49 and 0 are metals.", "Band gap (PBE): 0.64 eV, direct, at the zone-boundary point k = (0, 0.5, 0.5). Here k is in the reciprocal axes of the conventional cell."]}, "run_times": {"this_calculation": ["The learned potential PET-OMat, first guess at the structure, which DFT may not use (20 atoms): 13 s on 4 vCPUs (AMD EPYC).", "Our DFT code, PBE single point, 27 runs: from 12 s (20 atoms, 72 k-points, spin-polarised, light settings) to 2.7 min (40 atoms, 36 k-points, spin-polarised, light settings) on 4 vCPUs (AMD EPYC), summing to 16 min.", "Our DFT code, PBE single point, 15 runs (spin-polarised): from 16 s (40 atoms, 36 k-points, light settings) to 60 s (40 atoms, 48 k-points, light settings) on 16 vCPUs, summing to 8.2 min.", "Our DFT code, PBE relaxation, 3 runs (20 atoms, spin-polarised): from 46 s (72 k-points, 8 steps) to 3.4 min (180 k-points, 14 steps) on 16 vCPUs, summing to 5.4 min.", "Our DFT code, PBE single point with band energies, 2 runs (20 atoms, 180 k-points, spin-polarised): 35 s (bands at 6 k-points) and 41 s (bands at 180 k-points) on 16 vCPUs.", "Together these used 5.1 vCPU-hours."]}}